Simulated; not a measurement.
{"material": "amorphous Si₈₀Ba₂₀ oxynitride with 68% N", "family": "silicate glasses and oxynitrides", "design": {"base": "Si", "second": "Ba", "second_percent": 20, "third": null, "third_percent": 0, "fourth": null, "fourth_percent": 0, "nitrogen": 68}, "nominal_atomic_percent": {"Ba": 8.54, "N": 38.98, "O": 18.34, "Si": 34.14}, "method": "One cell of this glass, which learned potentials quenched from the melt and DFT then relaxed. One cell's values scatter about the glass's. Springs kept the hot anions from pairing. So fast a quench leaves more disorder than a real glass has, and the composition may really crystallise or unmix. VASP then calculated the cells in r²SCAN+rVV10 at one k-point, without spin. A cell counts as relaxed if no force is over 0.15 eV/Å. A learned potential proposes how the ions follow a strain or a field, and directions in which it slides are pinned. That can leave one cell's modulus a fifth too high. The moduli are Voigt's averages, an upper bound. Neighbours are counted within 1.32 times the cation's usual distance to its three nearest anions, and their means are over the cations. The mean bond length averages each kind of bond's median. The formation energy is from the elements' crystals and molecules, whose runs had their own cutoff and k-meshes, with no correction. The electrons' responses are plain r²SCAN's. The spectrum is of independent electrons on a finer mesh, with the empty bands raised by HSE06's shift. Tauc's line is fitted where α is 30,000 to 200,000 per cm, and no gap is given where it ends well below the cells' lowest transitions. The index is at 633 nm, from ε∞ in a finite field, with that spectrum's dispersion.", "check_against_measurements": {"summary": "Against measurements on dense films and bulk glasses of oxides and oxynitrides, this method's mean error, and its root-mean-square error in a change, were: density 1% low and 5% (45 cases); Young's modulus 18% low and 21% (29 cases); index 1% high and 3% (34 cases); dielectric constant κ 3% low and 37% (76 cases); Tauc gap 13% low and 23% (31 cases, and 1 with no value). Over amorphous materials of all sorts, they were 1% high and 2% for 50 bond lengths, and 1% high and 13% for 53 coordination numbers. No formation energy or thermal conductivity was compared.", "properties": {"density": {"bar": "met", "least_change_taken_as_resolved": "12%"}, "Young's modulus": {"bar": "missed, with an error in a change of 21% (23% among films), against a bar of 11% and 64% for predicting no change", "least_change_taken_as_resolved": "26%"}, "refractive index": {"bar": "missed, with an error in a change of 4.1% among films, against a bar of 3.5% and 19% for predicting no change", "least_change_taken_as_resolved": "7%"}, "dielectric constant κ": {"bar": "missed, with an error in a change of 37% (45% among films), against a bar of 15% and 90% for predicting no change", "least_change_taken_as_resolved": "45%"}, "Tauc gap": {"bar": "missed, with an error in a change of 23%, against a bar of 9% and 39% for predicting no change", "least_change_taken_as_resolved": "26%"}, "mean bond length": {"bar": "missed, with an error in a change of 2.7% among films, against a bar of 2% and 22% for predicting no change", "least_change_taken_as_resolved": "4%"}, "mean coordination number": {"bar": "missed, with an error in a change of 13% (15% among films), against a bar of 10% and 69% for predicting no change", "least_change_taken_as_resolved": "17%"}}}, "atoms_in_the_cell": {"Ba": 9, "N": 40, "O": 19, "Si": 35}, "density_g_per_cm3": 3.555, "youngs_modulus_gpa": 101.564, "mean_coordination": 4.659, "mean_bond_length_angstrom": 2.134, "formation_energy_ev_per_atom": -1.743, "bulk_modulus_gpa": 75.483, "shear_modulus_gpa": 39.806, "failures": [], "structure_from_the_learned_potential": {"cubic_cell_side_angstrom": 11.316, "positions_angstrom": {"Ba": [[8.577, 5.544, 8.858], [0.567, 8.806, 9.442], [2.645, 9.814, 5.89], [5.022, 1.78, 5.07], [6.052, 2.516, 0.071], [4.863, 5.971, 6.321], [1.196, 5.653, 6.199], [8.543, 10.345, 10.349], [9.144, 3.802, 4.732]], "N": [[7.094, 9.704, 3.239], [6.503, 8.381, 6.295], [4.549, 5.657, 8.924], [2.016, 5.346, 3.015], [8.275, 0.906, 3.465], [11.003, 9.856, 6.928], [2.208, 0.913, 9.066], [6.947, 7.394, 4.129], [2.711, 9.75, 10.755], [10.173, 10.78, 1.832], [10.721, 0.979, 8.123], [0.809, 1.338, 2.099], [7.645, 0.328, 1.07], [4.243, 9.472, 1.778], [10.885, 3.85, 2.723], [2.954, 0.122, 3.566], [0.085, 3.298, 6.472], [4.808, 7.947, 10.864], [6.854, 7.696, 1.308], [4.531, 0.749, 7.432], [4.745, 10.985, 9.974], [6.925, 1.378, 8.954], [0.033, 2.93, 9.366], [4.26, 8.783, 8.255], [1.108, 3.415, 0.356], [10.937, 6.031, 4.217], [8.908, 3.186, 7.802], [6.719, 4.893, 2.006], [3.16, 2.74, 2.249], [2.066, 2.745, 4.398], [3.855, 4.057, 11.282], [11.01, 5.643, 10.175], [0.148, 0.165, 10.758], [4.499, 4.477, 3.979], [9.34, 7.726, 5.704], [10.995, 9.091, 4.262], [7.548, 1.425, 6.098], [4.492, 6.726, 2.31], [4.8, 9.8, 4.582], [9.326, 8.046, 2.739]], "O": [[8.835, 5.877, 0.491], [1.287, 10.06, 1.603], [10.103, 8.057, 10.985], [7.53, 5.754, 6.307], [10.171, 0.853, 5.455], [1.242, 0.76, 6.115], [11.239, 6.351, 1.513], [6.541, 5.8, 10.722], [2.838, 7.352, 4.552], [8.624, 10.238, 5.448], [6.57, 7.538, 8.809], [9.812, 2.055, 1.136], [5.479, 0.445, 2.764], [4.134, 2.975, 8.942], [2.054, 4.688, 9.312], [3.137, 1.321, 0.2], [2.217, 7.798, 1.77], [2.728, 2.734, 6.893], [6.613, 10.188, 8.287]], "Si": [[3.393, 1.799, 8.083], [3.12, 0.178, 10.37], [4.201, 9.278, 9.898], [7.682, 7.222, 5.698], [5.67, 0.252, 8.579], [7.27, 6.026, 0.877], [9.972, 9.338, 5.735], [6.215, 8.988, 4.647], [9.058, 0.827, 1.878], [7.018, 11.273, 2.595], [1.421, 2.406, 5.932], [2.871, 6.869, 3.0], [7.815, 1.935, 7.672], [7.619, 8.17, 2.742], [10.353, 6.512, 0.153], [4.31, 10.573, 3.155], [5.909, 8.766, 7.861], [11.099, 0.214, 6.688], [0.5, 1.242, 9.492], [5.108, 8.0, 1.265], [2.94, 3.952, 3.429], [2.629, 9.261, 1.147], [10.542, 2.729, 7.861], [10.274, 9.45, 2.788], [3.662, 4.423, 9.66], [11.301, 2.775, 1.556], [0.269, 5.346, 2.771], [2.788, 2.966, 0.615], [5.321, 5.311, 2.77], [0.386, 0.019, 1.096], [2.218, 1.527, 3.078], [8.588, 0.546, 5.138], [5.469, 6.705, 9.813], [10.185, 7.463, 4.188], [0.692, 4.276, 10.189]]}}, "structure_relaxed_by_dft": {"cubic_cell_side_angstrom": 11.292, "positions_angstrom": {"Ba": [[8.524, 5.528, 8.853], [0.646, 8.631, 9.423], [2.636, 9.8, 5.892], [4.993, 1.786, 5.04], [5.947, 2.401, 0.134], [4.849, 5.974, 6.322], [1.224, 5.709, 6.109], [8.703, 10.506, 10.197], [9.125, 3.784, 4.726]], "N": [[7.071, 9.662, 3.217], [6.495, 8.36, 6.286], [4.546, 5.63, 8.898], [1.999, 5.331, 3.018], [8.245, 0.889, 3.451], [10.986, 9.828, 6.945], [2.198, 0.912, 9.03], [6.96, 7.36, 4.125], [2.713, 9.737, 10.741], [10.153, 10.763, 1.824], [10.665, 0.991, 8.115], [0.81, 1.338, 2.096], [7.625, 0.312, 1.044], [4.228, 9.44, 1.781], [10.847, 3.825, 2.721], [2.945, 0.119, 3.583], [0.087, 3.323, 6.461], [4.79, 7.924, 10.838], [6.833, 7.654, 1.3], [4.539, 0.757, 7.406], [4.728, 10.983, 9.953], [6.929, 1.383, 8.945], [0.023, 2.94, 9.353], [4.251, 8.77, 8.238], [1.095, 3.423, 0.356], [10.884, 6.003, 4.193], [8.884, 3.201, 7.762], [6.712, 4.86, 2.011], [3.167, 2.734, 2.252], [2.064, 2.737, 4.399], [3.847, 4.082, 11.285], [11.0, 5.673, 10.118], [0.165, 0.17, 10.735], [4.491, 4.478, 3.992], [9.33, 7.691, 5.724], [10.968, 9.074, 4.27], [7.515, 1.431, 6.079], [4.477, 6.701, 2.312], [4.804, 9.79, 4.587], [9.322, 8.021, 2.716]], "O": [[8.818, 5.863, 0.465], [1.277, 10.034, 1.609], [10.106, 8.067, 10.956], [7.498, 5.72, 6.322], [10.142, 0.852, 5.447], [1.233, 0.774, 6.126], [11.219, 6.316, 1.49], [6.515, 5.759, 10.702], [2.805, 7.359, 4.53], [8.6, 10.215, 5.457], [6.553, 7.509, 8.787], [9.793, 2.038, 1.109], [5.459, 0.439, 2.743], [4.134, 2.948, 8.964], [2.059, 4.685, 9.294], [3.123, 1.338, 0.195], [2.204, 7.769, 1.743], [2.736, 2.746, 6.887], [6.61, 10.168, 8.286]], "Si": [[3.396, 1.796, 8.065], [3.093, 0.187, 10.346], [4.202, 9.272, 9.884], [7.667, 7.189, 5.702], [5.669, 0.26, 8.562], [7.252, 5.993, 0.874], [9.954, 9.311, 5.741], [6.215, 8.963, 4.634], [9.028, 0.818, 1.863], [6.997, 11.226, 2.566], [1.418, 2.423, 5.935], [2.855, 6.851, 2.98], [7.789, 1.955, 7.647], [7.615, 8.135, 2.724], [10.329, 6.512, 0.14], [4.297, 10.54, 3.153], [5.906, 8.75, 7.845], [11.065, 0.215, 6.688], [0.494, 1.25, 9.469], [5.095, 7.97, 1.266], [2.933, 3.941, 3.435], [2.617, 9.241, 1.147], [10.515, 2.749, 7.843], [10.275, 9.426, 2.774], [3.662, 4.411, 9.655], [11.271, 2.765, 1.549], [0.252, 5.321, 2.758], [2.773, 2.987, 0.625], [5.321, 5.299, 2.78], [0.378, 0.021, 1.1], [2.212, 1.522, 3.076], [8.557, 0.543, 5.126], [5.455, 6.68, 9.797], [10.149, 7.445, 4.183], [0.69, 4.286, 10.163]]}}, "run_times": ["melt and quench on the learned potential PET-MAD-S 1.6 (with VASP's single points, to correct its pressure), 6 runs (101 to 103 atoms): 7,009 to 13,855 s each on 4 vCPUs (AMD EPYC).", "r²SCAN+rVV10 relaxation in VASP, 6 runs (101 to 103 atoms): 303 to 1,878 s each on 16 vCPUs (AMD EPYC, Intel Xeon).", "r²SCAN response to a field in VASP, 4 runs (101 to 103 atoms): 1,448 to 1,922 s each on 16 vCPUs (AMD EPYC).", "r²SCAN+rVV10 force constants in VASP, 4 runs (101 to 103 atoms): 440 to 975 s each on 16 vCPUs (AMD EPYC, Intel Xeon).", "r²SCAN+rVV10 elastic constants in VASP, 6 runs (101 to 103 atoms): 697 to 2,012 s each on 16 vCPUs (AMD EPYC, Intel Xeon).", "HSE06 levels in VASP, 4 runs (101 to 103 atoms): 208 to 264 s each on 16 vCPUs (AMD EPYC, Intel Xeon).", "r²SCAN optical spectrum in VASP, 4 runs (101 to 103 atoms): 630 to 1,021 s each on 16 vCPUs (AMD EPYC)."]}